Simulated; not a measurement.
{"formula": "Y3Fe8Al", "space_group": "R3m", "property": "plasma frequency and Fermi velocity", "method": {"name": "r²SCAN", "program": "The DFT code and BoltzTraP2 26.3.1", "known_error": "In our tests on 28 metals, its plasma frequencies missed the measured ones by 13% in the median and were mostly too high, most of all in the magnets Fe and FeSn, at 1.7 and 2.6 times the measured."}, "notes": ["BoltzTraP2 interpolated the bands from 484 irreducible k-points. The sums over the Fermi surface are at 300 K, without spin–orbit coupling. The plasma frequency is Drude's, unscreened. All electrons are taken to have one mean free path λ, which isn't calculated. Correlations that make electrons heavier are left out.", "These are the figures of the magnetic order that is given, and can change much with that order.", "The remaining notes are on the crystal's structure and ground state.", "r²SCAN puts the magnetic metals Cr, Fe and Co too low in energy beside many of their compounds, so one that has been made can seem unstable, most of all where that element is among its competing phases.", "r²SCAN can give a metal moments that are too large, or that the real one lacks, and can choose the wrong order."], "values": {"plasma_frequency_eV": 1.69, "rms_fermi_velocity_1e5_m_per_s": 1.59, "resistivity_times_mean_free_path_1e-16_ohm_m2": 31.3, "lowest_plasma_frequency_eV": 0.94, "highest_plasma_frequency_eV": 1.96, "resistivity_times_mean_free_path_along_best_axis_1e-16_ohm_m2": 24.3, "resistivity_times_mean_free_path_along_worst_axis_1e-16_ohm_m2": 73.6}, "structure": {"cell": {"a": 5.125, "c": 25.084}, "sites": [["Y", "3a", 0, 0, 0], ["Y", "3a", 0, 0, 0.1271], ["Y", "3a", 0, 0, 0.5066], ["Fe", "3a", 0, 0, 0.3173], ["Fe", "3a", 0, 0, 0.8153], ["Fe", "9b", 0.1641, 0.8359, 0.8994], ["Fe", "9b", 0.1688, 0.8312, 0.3953], ["Al", "3a", 0, 0, 0.6296]], "relaxed_in": "r²SCAN", "starting_structure": "a calculated one from the Alexandria database"}, "ground_state": {"method": "r²SCAN", "program": "dft", "energy_above_hull_meV_per_atom": 96, "magnetic_order": "antiferromagnetic"}, "notes_on_the_results": {"notes": ["The plasma frequency is 1.96 eV in the ab plane and 0.94 along c, with a root mean square of 1.69. On their own k-mesh, these sums have 0.69 states per eV and atom at the Fermi level.", "The resistivity times λ is 24.3 × 10⁻¹⁶ Ω m² in the ab plane and 73.6 along c, with a harmonic mean of 31.3."]}, "run_times": {"this_property": ["r²SCAN single point with band energies, 11 runs (24 atoms, 256 k-points, spin-polarised): from 42 s (bands at 30 k-points) to 3.2 min (bands at 242 k-points) on 16 vCPUs (AMD EPYC), summing to 27 min.", "BoltzTraP2, band interpolation and Boltzmann transport, 4 runs (24 atoms, 26 bands): from 3 s (30 irreducible k-points) to 6 s (484 irreducible k-points) on 4 vCPUs, summing to 17 s.", "Together these used 7.2 vCPU-hours."]}}